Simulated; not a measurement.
{"formula": "SrCa2SbN", "space_group": "P4/mmm", "property": "spin–orbit splittings at the band edges", "method": {"name": "r²SCAN with spin–orbit coupling", "program": "dft", "known_error": "In our tests on 11 semiconductors with no atom heavier than tellurium, r²SCAN's split-off energies were typically 5% under the measured ones (in Carrier and Wei, arXiv:cond-mat/0403409), while its gaps are usually too narrow, and its spin splittings have had only one test against measurement (Sakano et al., arXiv:1205.3005)."}, "notes": ["The bands, and so the gap, were made self-consistent with spin–orbit coupling, with no atom moved.", "The crystal has an inversion, which with time reversal keeps every level twofold, so no band's spins are split."], "caution": "The crystal's structure or ground state is in some doubt; see the notes after the results.", "values": {"r²SCAN_gap_without_the_coupling_eV": 0.56, "r²SCAN_gap_with_the_coupling_eV": 0.52, "valence_top_at": "Γ", "conduction_bottom_at": "Γ", "valence_split_off_energy_eV": 0.27, "valence_spin_splitting_meV": 0, "valence_spin_splitting_coefficient_α_eV_Å": 0, "conduction_spin_splitting_meV": 0, "conduction_spin_splitting_coefficient_α_eV_Å": 0}, "structure": {"cell": {"a": 4.885, "c": 5.142}, "sites": [["Sr", "1a", 0, 0, 0], ["Ca", "2e", 0, 0.5, 0.5], ["Sb", "1c", 0.5, 0.5, 0], ["N", "1b", 0, 0, 0.5]], "relaxed_in": "r²SCAN", "starting_structure": "a calculated one from the Alexandria database"}, "ground_state": {"method": "r²SCAN", "program": "dft", "energy_above_hull_meV_per_atom": 21, "magnetic_order": "none"}, "notes_on_the_results": {"notes": ["Without the coupling, the valence edge at Γ has three levels within 151 meV. With it, the second pair of levels there lies 80 meV lower than the first, and the third 328 meV lower. That fits one threefold level which the crystal field has split, with a split-off energy of 267 meV, though the levels' orbitals weren't examined.", "Without the coupling, the conduction edge isn't a threefold level that lies clear of the other bands, so it gets no split-off energy.", "The remaining notes are on the crystal's structure and ground state.", "Without spin–orbit coupling, a narrow gap in r²SCAN of a compound of Sb, Te, Hg or Tl can be too wide as well as too narrow."]}, "run_times": {"this_property": ["r²SCAN+SOC single point with band energies (5 atoms, 128 k-points, with a search for the band edges over many further k-points): 7 s on 16 vCPUs (AMD EPYC)."]}}